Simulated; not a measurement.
{"formula": "Tl3Np3GeS8", "space_group": "R-3m", "property": "magnetic ordering temperature, exchange couplings and magnons", "method": {"name": "r²SCAN linear response, with a classical Monte Carlo", "program": "The DFT code and UppASD 6.0.2", "known_error": "Our tests had too few crystals with such spins to give its error."}, "notes": ["These values belong to the calculated collinear order, which may well not be the real one, and another order would have others.", "The spins are turned slightly, with all the electrons free to relax, and the energy is mapped on E = −Σ J e·e over pairs of unit vectors, so a positive J favours parallel spins.", "The response is on a k-mesh of 108 points, with 312 empty bands and a smearing of 0.1 eV.", "The Curie–Weiss temperature is much rougher than an ordering temperature, and can have the wrong sign where couplings compete.", "The remaining notes are on the crystal's structure and ground state.", "A partly filled 5f shell has several states in r²SCAN, and a calculation can end in one that is up to 0.1 eV per atom above the lowest, with another gap and another ranking of the magnetic orders.", "The ground state's moments on neptunium are the spins alone, without the orbital moments that spin–orbit coupling brings. The real moments on neptunium, and their order, may be quite different, or they may vanish.", "r²SCAN puts the filled 5f levels of neptunium too high and the empty ones too low, so the real gap may be much wider than r²SCAN's.", "r²SCAN+rVV10 can choose the wrong magnetic order, or give one to a crystal that really has none."], "caution": "Some of these results are doubtful; see the notes after them.", "values": {"curie_temperature_K": null}, "structure": {"cell": {"a": 8.051, "c": 22.003}, "sites": [["Tl", "9d", 0.5, 0, 0.5], ["Np", "9e", 0.5, 0, 0], ["Ge", "3a", 0, 0, 0], ["S", "6c", 0, 0, 0.2658], ["S", "18h", 0.167, 0.833, 0.6028]], "relaxed_in": "r²SCAN+rVV10", "starting_structure": "a calculated one from the Alexandria database"}, "ground_state": {"method": "r²SCAN+rVV10", "program": "dft", "energy_above_hull_meV_per_atom": 97, "magnetic_order": "ferromagnetic", "kind_of_order_is_decided_in_this_method": false}, "notes_on_the_results": {"notes": ["Because of the f moments of Np, none of the figures below is given as a value.", "In this calculation it is a metal, although the ground state has a gap, so what follows are a metal's couplings and may be far from the insulator's. Its spins are Np 3.33 μB, with what they induce around them. Spin–orbit coupling is left out, and the functional describes the f moments of Np badly, so what follows may be far from the truth.", "The chief couplings in meV, each with the first atom's number of such neighbours: Np–Np +29.8 (1.33 at 4.03 Å), +14.8 (2.67 at 4.03 Å), +1.8 (1.33 at 6.97 Å), 0.0 (2.67 at 6.97 Å), +3.6 (1.33 at 8.05 Å), +1.1 (1.33 at 8.05 Å), −0.1 (3.33 at 8.05 Å), +0.03 to +0.06 (8 at 9.57 Å).", "All of one atom's couplings add up to: Np +87.3 meV. The model fades them out between 7 and 14 Å, and each sum is of the faded ones, though the chief couplings are given whole. Pairs that the crystal's symmetry relates have different couplings in this order, which no Heisenberg model on a rigid lattice would give. One cause may be that the order strains the cell, so that the pairs' lengths differ from those listed by up to 0.03 Å. The couplings are therefore averaged for all but the magnons, and then add up to: Np +87.3 meV.", "In the model this order is stable against every small turn, so no spiral, canting or other order lies lower.", "In a classical Monte Carlo (UppASD) it orders at 163 K, against 338 K in mean field. In one direction its order has next to no stiffness, since its layers or chains are hardly coupled or since couplings cancel, and a lone layer or chain of such spins never quite orders. So the Monte Carlo's figure is only an estimate: the temperature at which the order spreads across the finite sample that was simulated, or across one of its layers. Whether and where the real crystal orders would depend on its anisotropy and on quantum fluctuations, which are left out. The Curie–Weiss temperature is +338 K.", "Magnons, by UppASD's linear spin-wave theory without anisotropy: their band is 94 meV wide, and the stiffness D of ħω = Dq² is 58 meV Å², the geometric mean of three principal values that run from 3.0 to 340. That is an exchange stiffness A of 0.57 pJ/m. The higher magnons would be broadened by the electrons' spin flips.", "The remaining notes are on the crystal's structure and ground state.", "The magnetic order is undecided, since an order that lay near or below parallel spins in rougher runs has no final run on this structure.", "A distortion to a lower symmetry strains the crystal by up to 0.4% and shifts atoms by up to 0.05 Å, which is averaged out in the structure that is given."]}, "run_times": {"this_property": ["r²SCAN single point (30 atoms, 24 k-points, spin-polarised, light settings): 4.2 min on 16 vCPUs (Intel Xeon).", "r²SCAN single point with exchange couplings (30 atoms, 108 k-points, spin-polarised): 85 min on 32 vCPUs (Intel Xeon).", "UppASD, classical Heisenberg Monte Carlo temperature scan with the model's ground state and spin waves (6 spins and 228 couplings per cell, supercells of some thousands of spins): 52 s on 16 vCPUs (AMD EPYC).", "Together these used 46 vCPU-hours."]}}